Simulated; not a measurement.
{"series": "A free film of a compound in the phase monoclinic (P2₁/c) with (001) faces, 6 layers of cations thick, in a 2×1 cell, at its crystal's own lattice, bare, doped with 1 × (1 Al for the host's cation and 1 F for O) in the cell", "what_changes": "the compound", "about": "These values are gathered from the members' own records, and the series may have further members that aren't given here. A pair of members is compared in the methods that have both. The methods disagree on it if two put it in opposite orders, each by more than any stated margin, and it's otherwise too close to tell if one is within that margin. Signs are counted likewise. A percentage is null where the mean size is within the margin. Agreement between methods doesn't show that they're right.", "quantities": [{"quantity": "the segregation energy from the second to the top layer, in eV for each atom of the first-named dopant", "methods_and_checks": ["Single points, in VASP unless another code is named, on r²SCAN+rVV10 structures that the learned potential PET-MAD searched, at 0 K with static nuclei. One-shot HSE06 is HSE06's energy and levels on r²SCAN+rVV10's orbitals, without self-consistency. Each member is in the lowest form that was found to keep its phase and its dopants' depth, and their sites in those needn't be alike. r²SCAN+rVV10's segregation energies, against 4 estimated from annealed surfaces (Y in ZrO2 and Al2O3, Ca in MgO and Mg in Al2O3): 143% off on average (our mark is 50%), and 3 are too large in size; 4 of 4 have the right sign. This missed our marks. Their trends across dopants, and the solution energies, are unchecked. A search with twice the effort, from another seed, found a lower form, by over 0.05 eV a cell, in 3 of 35 of the dopants' depths that keep their phase. The largest gain was 1.05 eV a cell, or 70% of their mean solution energy."], "members": [{"member": "HfO2", "note": "Its record lists doubts.", "r²SCAN+rVV10": -1.398, "r²SCAN": -1.361, "PBEsol": -1.275, "LDA": -1.383, "one-shot HSE06": -1.37}, {"member": "ZrO2", "note": "Its record lists doubts.", "r²SCAN+rVV10": -1.161, "r²SCAN": -1.14, "PBEsol": -1.082, "LDA": -1.192, "one-shot HSE06": -1.219}], "agreement": {"margin": 0.03, "all methods": {"on_each_member's_sign": {"agree": 2, "disagree": 0}, "on_each_pair's_order": {"agree": 1, "disagree": 0}}, "r²SCAN against r²SCAN+rVV10": {"on_each_member's_sign": {"agree": 2, "disagree": 0}, "on_each_pair's_order": {"agree": 1, "disagree": 0}, "mean_difference": 0.029, "mean_absolute_difference_as_percent_of_the_mean_size": 2.3, "mean_absolute_difference_in_changes_between_members_as_percent_of_their_mean_size": 6.8}, "PBEsol against r²SCAN+rVV10": {"on_each_member's_sign": {"agree": 2, "disagree": 0}, "on_each_pair's_order": {"agree": 1, "disagree": 0}, "mean_difference": 0.101, "mean_absolute_difference_as_percent_of_the_mean_size": 7.9, "mean_absolute_difference_in_changes_between_members_as_percent_of_their_mean_size": 18.6}, "LDA against r²SCAN+rVV10": {"on_each_member's_sign": {"agree": 2, "disagree": 0}, "on_each_pair's_order": {"agree": 1, "disagree": 0}, "mean_difference": -0.008, "mean_absolute_difference_as_percent_of_the_mean_size": 1.8, "mean_absolute_difference_in_changes_between_members_as_percent_of_their_mean_size": 19.4}, "one-shot HSE06 against r²SCAN+rVV10": {"on_each_member's_sign": {"agree": 2, "disagree": 0}, "on_each_pair's_order": {"agree": 1, "disagree": 0}, "mean_difference": -0.015, "mean_absolute_difference_as_percent_of_the_mean_size": 3.4, "mean_absolute_difference_in_changes_between_members_as_percent_of_their_mean_size": 36.3}}}, {"quantity": "the solution energy in the top layer, against the dopants' and the host's own compounds and free HF and H2O at 0 K, in eV for each atom of the first-named dopant", "methods_and_checks": ["Single points, in VASP unless another code is named, on r²SCAN+rVV10 structures that the learned potential PET-MAD searched, at 0 K with static nuclei. One-shot HSE06 is HSE06's energy and levels on r²SCAN+rVV10's orbitals, without self-consistency. Each member is in the lowest form that was found to keep its phase and its dopants' depth, and their sites in those needn't be alike. r²SCAN+rVV10's segregation energies, against 4 estimated from annealed surfaces (Y in ZrO2 and Al2O3, Ca in MgO and Mg in Al2O3): 143% off on average (our mark is 50%), and 3 are too large in size; 4 of 4 have the right sign. This missed our marks. Their trends across dopants, and the solution energies, are unchecked. A search with twice the effort, from another seed, found a lower form, by over 0.05 eV a cell, in 3 of 35 of the dopants' depths that keep their phase. The largest gain was 1.05 eV a cell, or 70% of their mean solution energy."], "members": [{"member": "HfO2", "note": "Its record lists doubts.", "r²SCAN+rVV10": -1.778, "r²SCAN": -1.774, "PBEsol": -1.61, "LDA": -1.723, "one-shot HSE06": -1.739}, {"member": "ZrO2", "note": "Its record lists doubts.", "r²SCAN+rVV10": -1.557, "r²SCAN": -1.564, "PBEsol": -1.317, "LDA": -1.416, "one-shot HSE06": -1.511}], "agreement": {"margin": 0.03, "all methods": {"on_each_member's_sign": {"agree": 2, "disagree": 0}, "on_each_pair's_order": {"agree": 1, "disagree": 0}}, "r²SCAN against r²SCAN+rVV10": {"on_each_member's_sign": {"agree": 2, "disagree": 0}, "on_each_pair's_order": {"agree": 1, "disagree": 0}, "mean_difference": -0.0015, "mean_absolute_difference_as_percent_of_the_mean_size": 0.3, "mean_absolute_difference_in_changes_between_members_as_percent_of_their_mean_size": 5.0}, "PBEsol against r²SCAN+rVV10": {"on_each_member's_sign": {"agree": 2, "disagree": 0}, "on_each_pair's_order": {"agree": 1, "disagree": 0}, "mean_difference": 0.204, "mean_absolute_difference_as_percent_of_the_mean_size": 12.2, "mean_absolute_difference_in_changes_between_members_as_percent_of_their_mean_size": 32.6}, "LDA against r²SCAN+rVV10": {"on_each_member's_sign": {"agree": 2, "disagree": 0}, "on_each_pair's_order": {"agree": 1, "disagree": 0}, "mean_difference": 0.098, "mean_absolute_difference_as_percent_of_the_mean_size": 5.9, "mean_absolute_difference_in_changes_between_members_as_percent_of_their_mean_size": 38.9}, "one-shot HSE06 against r²SCAN+rVV10": {"on_each_member's_sign": {"agree": 2, "disagree": 0}, "on_each_pair's_order": {"agree": 1, "disagree": 0}, "mean_difference": 0.0425, "mean_absolute_difference_as_percent_of_the_mean_size": 2.5, "mean_absolute_difference_in_changes_between_members_as_percent_of_their_mean_size": 3.2}}}]}